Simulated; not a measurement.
{"property": "core-level binding energies and their shifts (XPS)", "surface": "hydroxylated monoclinic HfO₂(-111), with 2.3 terminal OH and 2.3 bridging OH per nm²", "species": "What this step leaves on the surface.", "step": "First ligand exchange, on hydroxylated monoclinic HfO₂(-111), with 2.3 terminal OH and 2.3 bridging OH per nm²: HfI₄ binds at O–H and loses I as HI", "equation": "O–H* + HfI₄ → O–HfI₃* + HI", "notation": "A star marks what is bound to the surface.", "molecules": ["HfI₄, hafnium tetraiodide", "HI, hydrogen iodide"], "structure_from": "r²SCAN+rVV10 in our DFT code relaxed it, after a search with a learned potential. In that functional the step's energy is -2.18 eV, where a negative one is downhill. That doesn't show that the step occurs, and the product may have lower forms.", "series": ["Core levels after a step on several surfaces: HfI₄ binds at X–H and loses I as HI, changing the surface", "Core levels after a step on hydroxylated monoclinic HfO₂(-111), with 2.3 terminal OH and 2.3 bridging OH per nm²: MI₄ binds at O–H and loses I as HI, changing the central atom M", "Core levels after a step on hydroxylated monoclinic HfO₂(-111), with 2.3 terminal OH and 2.3 bridging OH per nm²: HfL₄ binds at O–H and loses L as HL, changing the ligand L", "Core levels after a step on hydroxylated monoclinic HfO₂(-111), with 2.3 terminal OH and 2.3 bridging OH per nm²: HfI₄ loses one I after another, the first as it arrives from the gas, changing the number of ligands already lost"], "slab": "The slab was cut from the bulk crystal, with 3 trilayers, of which the lowest is held. Water was split on it, at places that were sought with the learned potential PET-MAD and ranked in r²SCAN+rVV10. Its back has the same ending, which is held too. Here its cell has 78 O, 37 Hf, 11 H and 3 I in all, on 1.31 nm², which makes 0.76 of the added species per nm². A terminal OH can lean over to bridge two Hf at almost no change of energy, so an adsorbate can move it. On the like face of ZrO₂ every OH is bridging.", "definition": "A binding energy is the energy that takes one electron out of that atom's core shell, with the other electrons relaxed and the nuclei held, as in the main line of an X-ray photoelectron spectrum (XPS). It counts from the clean face's vacuum level, with the substrate's own lines held where they are on the clean face, as spectra are aligned in practice. A measured spectrum counts from the sample's Fermi level, and so lies several eV lower, so it's the distances between the lines here, the substrate's included, that compare with one. A shift is this line less the other, so that a positive one is a higher binding energy. Its initial-state part is the change in the depth of the shell's Kohn–Sham level without a hole, and its final-state part is the rest, which is negative where the hole is better screened. Satellites, multiplets and vibrations are left out.", "method": "Plane-wave PAW DFT in VASP 6.6.1, in r²SCAN, HSE06 and PBEsol, all on that one structure, with a cutoff of 450 eV, real-space projectors, Gaussian smearing of 0.05 eV, the Γ point, and the Coulomb kernel cut off across the vacuum. The PAW files are O, Hf_sv_GW, H and I. Each energy is the difference of two self-consistent total energies, with and without the hole (ΔSCF). The hole is spherical and has no spin, and the rest of the core is frozen. The runs have no spin. The electron leaves the slab. Our own classical correction turns the thin slab, with a hole in every cell, into a thick solid with one hole. It treats the hole as a charge in a layered dielectric (after Komsa and Pasquarello, Phys. Rev. Lett. 110, 095505, 2013), whose permittivity is the slab's own answer to a field in r²SCAN. With a hole the bands' fillings are held, with few or no empty bands, so VASP's warnings of too few bands and of their order are expected. The energy is minimised until a step gains under 3 meV, or for at most 16 steps (twice, if those still gain over 30), in PBEsol from the ground state's orbitals, and then in each other functional from the last one's. That aims at the state which grows out of the ground state, though where the hole pulls an empty level down, electrons can drift into it. Charges are Bader's, from critic2, and count the hole's own. They're only a rough guide to a shift, since a hole makes its atom's basin swell, and the border between two atoms of one element moves easily. So a species' gain of Bader electrons overstates what the hole draws from the slab, most of all where its atom is bonded to the surface. A bond here is a distance within about 0.4 Å of the sum of two covalent radii.", "scale": "The calculation gives only differences, so each functional is made to match one measured line of each element, which no shift depends on: Hf 4f7/2 at 14.2 eV from the Fermi level in hafnium (as given by the X-Ray Data Booklet), with HSE06 made to match r²SCAN on HfCl4 gas instead; I 3d5/2 at 627.56 eV in HI gas (as given by Beach, 1985); O 1s at 539.9 eV in H2O gas (as given by Ozaki et al., 2016). ", "known_errors": "Our lab check was on OH, water and small molecules on oxides, half of them on TiO₂. r²SCAN missed 14 measured shifts between two lines of one element in one sample by 0.30 eV on average, or 11% of their mean size (HSE06 by 0.31 eV and PBEsol by 0.29 eV), and by 1.1 at most, and had the right sign in 14 of the 14 of 0.2 eV or more. It missed 4 distances between lines of unlike elements by 0.34 eV on average, or 0.16% (HSE06 by 0.26 eV and PBEsol by 0.53 eV), and by 0.5 at most. That met our own marks. It had no case like this one, with such a species on this sort of substrate, so these values' errors may be larger. A transition metal's own line in a compound is less sure: r²SCAN missed 6 measured shifts of Ti, Cr, Fe and Co between gases by 0.45 eV on average, or 18% (HSE06 by 0.30 eV). The scale of Hf is set in a metallic crystal, and carries over to other materials less well. On such scales r²SCAN's binding energies of gases were off from measurements by -0.1 to +0.1 eV for Sn, -1.2 to -0.3 eV for Ti, -1.1 to -0.3 eV for Cr, +0.3 to +0.4 eV for Fe and +0.2 to +0.9 eV for Co (at most 0.3%), and no other element was tested. A distance between such a line and another element's has that error too, and shifts between like compounds should be surer. On the molecules by which we chose the PAW files, r²SCAN's shifts differed on average from those of all-electron PySCF, whose whole core relaxes, by 0.04 eV for Hf (2%; 3 molecules; 0.25 eV in the final-state part alone), 0.05 eV for I (1%; 3 molecules; 0.32 eV in the final-state part alone) and 0.03 eV for O (2%; 8 molecules; 0.05 eV in the final-state part alone). In tests on a few insulators and semiconductors, a line moved by 0.03 eV on average and 0.16 at most with the holes twice as far apart, at the same coverage (21 holes, in PBEsol); by 0.03 eV on average and 0.10 at most with a thicker slab (9 holes, in PBEsol); by 0.01 eV on average and 0.08 at most with a finer k-mesh (15 holes, in PBEsol); by 0.03 eV on average and 0.13 at most with a cutoff of 600 eV and exact projectors (9 holes, in r²SCAN). Between our thin slabs of one compound, the distance of the substrate's own lines from each other varies by up to about 0.4 eV (0.7 in SrTiO₃). No shift of a surface species from a free molecule was checked against measurements, and such a one also has the error of the face's vacuum level. The lines are for this coverage, and include the field of the species in the other cells. In three PBEsol tests outside metals, a quarter of the coverage moved a line by 0.14 to 0.37 eV, or 14 to 27% of the species' change to the vacuum level. A line also depends on its structure: bonds 0.02 Å shorter moved one molecule's Hf 4f by 0.22 eV.", "doubts_on_the_structure": ["Each line's atom is described by its bonds in the structure that was used."], "substrate": {"about": "Its own lines are of a hole on one atom near the clean slab's middle, which is only 5 Å under its outermost atoms, moved by their initial-state shifts to the mean of that element's atoms there.", "binding_energy_eV": {"Hf 4f7/2": {"r²SCAN": 21.33, "HSE06": 21.31, "PBEsol": 20.97}, "O 1s": {"r²SCAN": 535.2, "HSE06": 535.2, "PBEsol": 535.35}}, "standard_deviation_of_those_atoms'_levels_in_r²SCAN_eV": {"Hf": 0.05, "O": 0.21}, "electronic_permittivity_in_the_slab's_middle_in_r²SCAN": 4.5, "change_of_the_vacuum_level_from_the_clean_face's_in_r²SCAN_eV": 1.0}, "lines": [{"line": "Hf 4f7/2", "atom": "Hf1", "which_is": "Hf in HfI3, bonded to 3 I, and to 3 O of the surface", "atoms_like_it_with_itself": 1, "bond_lengths_ang": {"I": [2.73, 2.97, 3.07], "surface O": [1.98, 2.09, 2.1]}, "height_over_the_clean_face's_outermost_heavy_atom_ang": 0.6, "binding_energy_eV": {"r²SCAN": 21.66, "HSE06": 21.69, "PBEsol": 21.28}, "shifts": [{"from": "the substrate's own line", "eV": {"r²SCAN": 0.33, "HSE06": 0.38, "PBEsol": 0.3}, "initial-state_part_in_r²SCAN_eV": 0.58, "final-state_part_in_r²SCAN_eV": -0.25}, {"from": "free HfI4's Hf bonded to 4 I", "eV": {"r²SCAN": -1.63, "HSE06": -1.65, "PBEsol": -1.68}, "initial-state_part_in_r²SCAN_eV": -1.0, "final-state_part_in_r²SCAN_eV": -0.63}], "in_r²SCAN": {"bader_charge_without_and_with_the_hole_e": [2.37, 2.31], "species'_gain_of_bader_electrons_with_the_hole": 0.46, "correction_for_the_hole's_images_already_included_eV": 2.7}}, {"line": "I 3d5/2", "atom": "I2", "which_is": "I in HfI3, bonded to Hf, and to Hf of the surface", "atoms_like_it_with_itself": 2, "bond_lengths_ang": {"Hf": [2.97], "surface Hf": [3.29]}, "hydrogen_bonds": ["accepted from O, 2.72 Å from the H", "accepted from O, 2.71 Å from the H"], "height_over_the_clean_face's_outermost_heavy_atom_ang": 1.4, "binding_energy_eV": {"r²SCAN": 624.06, "HSE06": 624.11, "PBEsol": 624.14}, "shifts": [{"from": "free HfI4's I bonded to Hf", "eV": {"r²SCAN": -2.23, "HSE06": -2.23, "PBEsol": -2.18}, "initial-state_part_in_r²SCAN_eV": -1.27, "final-state_part_in_r²SCAN_eV": -0.96}], "in_r²SCAN": {"bader_charge_without_and_with_the_hole_e": [-0.62, 0.07], "species'_gain_of_bader_electrons_with_the_hole": 0.23, "range_of_the_like_atoms'_initial-state_shifts_from_this_one_eV": [0.0, 0.17], "correction_for_the_hole's_images_already_included_eV": 2.7}}, {"line": "I 3d5/2", "atom": "I3", "which_is": "I in HfI3, bonded to Hf", "atoms_like_it_with_itself": 1, "bond_lengths_ang": {"Hf": [2.73]}, "height_over_the_clean_face's_outermost_heavy_atom_ang": 3.0, "binding_energy_eV": {"r²SCAN": 624.05, "HSE06": 624.09, "PBEsol": 624.1}, "shifts": [{"from": "free HfI4's I bonded to Hf", "eV": {"r²SCAN": -2.25, "HSE06": -2.25, "PBEsol": -2.22}, "initial-state_part_in_r²SCAN_eV": -1.45, "final-state_part_in_r²SCAN_eV": -0.8}], "in_r²SCAN": {"bader_charge_without_and_with_the_hole_e": [-0.57, 0.14], "species'_gain_of_bader_electrons_with_the_hole": 0.23, "correction_for_the_hole's_images_already_included_eV": 2.89}}, {"line": "O 1s", "atom": "O4", "which_is": "surface O bonded to H and Hf, and to Hf of the species", "atoms_like_it_with_itself": 1, "bond_lengths_ang": {"H": [0.97], "Hf": [2.24], "species Hf": [2.09]}, "hydrogen_bonds": ["donated to I, 2.71 Å from the H"], "height_over_the_clean_face's_outermost_heavy_atom_ang": 0.1, "binding_energy_eV": {"r²SCAN": 536.73, "HSE06": 536.74, "PBEsol": 536.71}, "shifts": [{"from": "the substrate's own line", "eV": {"r²SCAN": 1.53, "HSE06": 1.54, "PBEsol": 1.37}, "initial-state_part_in_r²SCAN_eV": 0.8, "final-state_part_in_r²SCAN_eV": 0.73}], "in_r²SCAN": {"bader_charge_without_and_with_the_hole_e": [-1.29, -0.91], "correction_for_the_hole's_images_already_included_eV": 2.6}}, {"line": "Hf 4f7/2", "atom": "Hf5", "which_is": "surface Hf bonded to 6 O, and to I of the species", "atoms_like_it_with_itself": 2, "bond_lengths_ang": {"O": [2.01, 2.06, 2.12, 2.13, 2.15, 2.3], "species I": [3.29]}, "height_over_the_clean_face's_outermost_heavy_atom_ang": -1.9, "binding_energy_eV": {"r²SCAN": 21.36, "HSE06": 21.35, "PBEsol": 20.99}, "shifts": [{"from": "the substrate's own line", "eV": {"r²SCAN": 0.03, "HSE06": 0.05, "PBEsol": 0.01}, "initial-state_part_in_r²SCAN_eV": 0.09, "final-state_part_in_r²SCAN_eV": -0.06}], "in_r²SCAN": {"bader_charge_without_and_with_the_hole_e": [2.62, 2.72], "range_of_the_like_atoms'_initial-state_shifts_from_this_one_eV": [0.0, 0.21], "correction_for_the_hole's_images_already_included_eV": 2.45}}, {"line": "O 1s", "atom": "O6", "which_is": "surface O bonded to 3 Hf, and to Hf of the species", "atoms_like_it_with_itself": 1, "bond_lengths_ang": {"Hf": [2.09, 2.15, 2.67], "species Hf": [2.1]}, "height_over_the_clean_face's_outermost_heavy_atom_ang": -1.0, "binding_energy_eV": {"r²SCAN": 535.34, "HSE06": 535.37, "PBEsol": 535.47}, "shifts": [{"from": "the substrate's own line", "eV": {"r²SCAN": 0.14, "HSE06": 0.17, "PBEsol": 0.13}, "initial-state_part_in_r²SCAN_eV": 0.24, "final-state_part_in_r²SCAN_eV": -0.1}], "in_r²SCAN": {"bader_charge_without_and_with_the_hole_e": [-1.34, -0.83], "correction_for_the_hole's_images_already_included_eV": 2.53}}, {"line": "O 1s", "atom": "O7", "which_is": "surface O bonded to 2 Hf, and to Hf of the species", "atoms_like_it_with_itself": 1, "bond_lengths_ang": {"Hf": [2.15, 2.16], "species Hf": [1.98]}, "height_over_the_clean_face's_outermost_heavy_atom_ang": -0.6, "binding_energy_eV": {"r²SCAN": 535.38, "HSE06": 535.38, "PBEsol": 535.51}, "shifts": [{"from": "the substrate's own line", "eV": {"r²SCAN": 0.18, "HSE06": 0.18, "PBEsol": 0.16}, "initial-state_part_in_r²SCAN_eV": 0.2, "final-state_part_in_r²SCAN_eV": -0.02}], "in_r²SCAN": {"bader_charge_without_and_with_the_hole_e": [-1.27, -0.78], "correction_for_the_hole's_images_already_included_eV": 2.55}}], "agreement_of_the_functionals": {"shifts_whose_sign_they_agree_on": 7, "shifts_whose_sign_they_disagree_on": 0, "other_shifts_within_0.1_eV_of_zero_in_one_or_more": 1, "their_mean_span": "0.06 eV, or 6% of the shifts' mean size"}, "clean_face's_top_atoms'_binding_energies_in_r²SCAN_eV": ["O bonded to H and Hf, 0.0 Å deep: 535.96", "Hf bonded to 7 O, 1.9 Å deep: 21.28", "Hf bonded to 7 O, 2.2 Å deep: 21.59", "O bonded to H and 2 Hf, 0.6 Å deep: 536.22", "O bonded to 3 Hf, 1.3 Å deep: 534.75", "O bonded to 3 Hf, 1.2 Å deep: 535.15", "Hf bonded to 6 O, 1.9 Å deep: 21.52", "O bonded to 4 Hf, 2.8 Å deep: 535.51", "O bonded to 3 Hf, 2.0 Å deep: 534.75", "O bonded to 3 Hf, 1.7 Å deep: 535.11", "O bonded to 3 Hf, 3.2 Å deep: 535.19"], "structure": {"about": "In Å, with z along the outward normal. The atoms with lines are numbered, and the rest of the species and the slab's nearest atoms follow.", "cell_ang": [[11.87, 0.0, 0.0], [-4.945, 11.033, 0.0], [0.0, 0.0, 24.0]], "atoms": ["Hf1 0.00 0.00 0.00", "I2 2.75 0.82 0.76", "I3 -1.33 0.05 2.39", "O4 -0.04 2.01 -0.57", "Hf5 2.52 0.52 -2.50", "O6 1.04 -0.79 -1.65", "O7 -1.52 -0.17 -1.25", "I 1.07 -2.80 0.65", "H 0.74 2.40 -0.13", "O 2.56 0.23 -4.49", "O 4.52 1.01 -2.44", "Hf -0.57 -1.09 -2.94", "O 3.49 -1.37 -2.45", "O 2.04 2.55 -2.06", "Hf -3.25 0.66 -2.26", "Hf 0.00 2.84 -2.65", "O 0.42 0.92 -3.34", "O -2.27 -0.19 -3.78", "Hf 2.37 -3.05 -2.17", "O 0.62 -2.84 -3.35", "H 4.71 -0.88 -0.03", "O -1.96 2.26 -2.50", "H -0.36 -5.08 0.03", "O -1.74 -2.69 -2.42", "O -4.17 -1.23 -2.00", "O -1.05 4.64 -2.31", "Hf 5.59 -0.85 -2.50", "Hf 0.80 1.04 -5.39", "O 1.43 -4.97 -2.01", "O -1.02 -5.21 -0.67", "O 4.02 3.45 -3.80"]}, "run_times": ["the ground state of a slab in VASP, in PBEsol and then r²SCAN and then HSE06, with its answer to a field (129 atoms): 3,706 s on 16 vCPUs (Intel Xeon).", "a core hole of a slab in VASP, in PBEsol and then r²SCAN and then HSE06, 7 runs (129 atoms): 1,895 to 3,243 s each on 16 vCPUs (AMD EPYC)."]}